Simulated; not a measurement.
{"film": "RuAl", "face": "RuAl(110)", "precursor": "Ru(C6H6)(chd)", "co_reactants": ["Al(CH3CH(CH2)CH3)3"], "abbreviations": {"CH3CH(CH2)CH3": "isobutyl, C4H9", "chd": "1,3-cyclohexadiene, C6H8", "C6H6": "benzene, C6H6"}, "about": "A calculated cycle of thermal atomic layer deposition (ALD), in growth on one face of the film itself, so it says nothing of nucleation on another material. Its values are calculated, and use a measurement only where they say so. The precursor and the process may never have been tried, and volatility wasn't calculated. * marks an adsorbed species, (g) a gas and (s) a solid. Formulas show which atoms are joined, and no multiple bonds.", "caveat": "In rev-vdW-DF2's tests of this slab with Cl, CO and an adatom, a finer k-mesh than the energies' moved an energy of adsorption by up to 0.007 eV (0.4%), a wider cell (where the site was the same) by 0.01 eV (0.6%), and more held layers by 0.05 eV (2.7%), where the percentages are of those energies' mean size. The clean slab has no moment in rev-vdW-DF2, but r²SCAN+rVV10 has a magnetic state that is 1 meV an atom lower, which isn't used.", "series": ["Thermal ALD on RuAl(110) with Al(CH3CH(CH2)CH3)3, in which the metal's precursor changes", "Thermal ALD on RuAl(110) from Ru(C6H6)(chd), in which the co-reactant changes", "Thermal ALD from Ru(C6H6)(chd) and Al(CH3CH(CH2)CH3)3, in which the film or its face changes"], "conditions": "Ru(C6H6)(chd) at 10 Pa for 2 s, then Al(CH3CH(CH2)CH3)3 at 100 Pa for 10 s, each followed by 5 s in vacuum.", "method": {"slab": "The slab was cut from the crystal at rev-vdW-DF2's lattice (a = 2.993 Å), and is 6.3 Å thick, with its lowest 50% of atoms held and Al and Ru outermost. In rev-vdW-DF2 its surface energy is 42% above that of the lowest face that was tried, (100), at chemical potentials midway between those of the film's equilibria with its two neighbouring solids.", "dft": "Plane-wave PAW DFT in our DFT code. Each adsorbed fragment and each step was calculated alone on a slab about 11 to 14 Å wide. Learned potentials proposed poses and paths, and rev-vdW-DF2 gave the structures and the adsorbates' harmonic vibrations. r²SCAN+rVV10, optB88-vdW and RPBE are single points on those. optB88-vdW is close kin to rev-vdW-DF2, so their agreement shows little. RPBE has no dispersion, and can leave a molecule unbound on those structures, which acts as a false barrier to its landing, so its kinetics means little for bulky precursors.", "network": "The steps were listed by rule: the loss of each ligand, the scissions of small fragments, chosen transfers of H and of ligands, and the ways to volatile products. A step outside that list may be faster. A metal complex or silane that any of our cycles doses is taken only in the pose in which it lands, even where a step makes it on the face. Some have a form that is lower by 0.2 to about 2 eV, so such a step can be far too slow. A larger ligand breaks down only by the one or two routes that a rough search with the learned potential PET-MAD found easiest, and takes H in one order. That choice matters: for one Ru precursor, adding other cycles' carbon fragments cut the growth 7 to 600 times, and the precursor's own deposition thousands of times. The co-reactant by itself runs on all this cycle's steps, which depend on the precursor's ligands, so its own deposit, and whether growth counts as self-limited, can differ greatly between cycles on one face.", "rates": "Harmonic transition-state theory, on the adsorbates' own modes less a saddle's lowest, with those under 50 cm⁻¹ raised to that, and ideal gases with their full entropy. There's no tunnelling, and equivalent paths count once. Diffusion and a molecule's landing in its adsorbed state are assumed to have no barrier. An atom joins or leaves a solid, with no barrier, as a bare adatom. On a flat face a lone one usually lies well above the solid, so the last ligand may leave more easily at a real step or island. A metal atom can also do so with one of the face's O, as at a kink, and in a further run with one halogen. Either can give etching, which may or may not be real. Where DFT's layers of a compound film's own elements, or of Al or Zn, gather into islands, atoms also pass straight between those and the solids, which can speed etching as well as growth, though a step's values are a lone adatom's. Other atoms first have to leave theirs.", "simulation": "Our own mean-field rate equations, with 15 sites a nm² and nothing fitted to measurements, ran from the clean face for up to 100 cycles. Residues can go on building up for thousands, so even a growth that isn't marked as still changing may later fall, or stop. By-products never return, one with a metal, Si or B but no C or H leaves no faster than its vapour pressure in that functional allows (where it isn't also a reactant, and the calculated solids and 100 Pa of O2 can make it up; RPBE's is often many powers of ten above the others', and can give false etching), and the face keeps its structure. In a cycle, residues stay on top and block the face, and a solid that their chemical potentials favour is only noted. The precursor was also run by itself, on the steps that all its cycles on this face share, and once more with its metal's carbides, nitrides, oxides and phosphides free to grow and one atomic layer of the film within reach. Any carbon of its own can also become graphite, with no barrier, in a third such run, and in no other. In those three its own O, and its N except on a nitride, are crowded as its other fragments are. No other solid has a surface of its own, so the model can miss the growth of an oxide that ends a real window. The cycles ended sooner only where they repeated exactly, or were very slow to integrate. Any others are marked as still changing if their deposit varied by over 5% plus 0.005 atoms a nm² in the last 30, unless they swing. A swing's mean can depend on the time steps. The metal and each calculated compound of the film's two elements can grow, with no barrier to nucleation or to mixing, though a bare metal atom reaches a compound only through its pure solid, and one atomic layer of the earlier film can react in each cycle, or in the whole of a reactant's run by itself. Many windows rest on that depth. Bare foreign adatoms that are under 1e-20 a site name no solid, unless the face also holds islands of them, or bare carbon chains.", "crowding": "A fragment's binding weakens as in DFT's layers of it, or of one with the same two or more atoms other than H, and steeply beyond the densest, which a small cell can make too sharp for a large ligand. Any other, and NH3, is raised by the layer's spreading pressure times its van der Waals footprint, and if it's volatile by at most its binding. Any attraction in DFT's layers is left out, unless single atoms gather into islands. A gas with a calculated vapour pressure counts as volatile above 1e-4 Pa, a sharp switch that can itself start or stop the growth. Only this cycle's own layers lend their curves, so another cycle on this face may crowd the same fragment differently. A molecule that may lie on top of the layer takes almost no room, so one that evaporates slowly can pile up past a layer. A metal complex's saddle is raised as its reactants are, and any other by the mean of its two sides. There are no hydrogen bonds between unlike species, so NH3 and H2O are hindered too much. In 5678 of our rev-vdW-DF2 calculations of a fragment or a saddle in a layer of another, made after this rule was chosen, the mean rise was 0.52 eV, and 0.80 eV by this rule, whose mean error was 0.50 eV (77% of the rises' mean size). 40% of those layers were of O, CO, Cl or F, and 75% on pure metals. A full layer can jam, since a step's products need their whole size in it, which can give a false lack of growth. Growth can be very sensitive to those sizes: making one residue 7% smaller cut one cycle's a hundredfold, and giving fragments that differ only in H their own sizes, in place of one, moved some onsets by over 200 K, in several functionals alike. The model also assumes that H crowds only H, that bare metal atoms crowd only each other, that a co-reactant's own O, N, halogen, Si, B, Al or Zn species crowd only each other (but for O beside a halide or oxide precursor), and that all the rest crowd each other. In DFT's layers those groups do crowd each other. The assumption stands in for a real layer's defects and for reactions on top of it, so the groups' amounts can add up to more than a real face holds. One further run has a single group. Where a layer was calculated in two cells, and its lone fragment binds more strongly in the wider one than in the narrower, that gain is left out, as is any smaller repulsion."}, "checks_against_measurements": ["This model missed our pass mark against published processes (70% of each outcome right, and temperatures within 50 K, better than guessing their median and 75% in order). So did an earlier version, whose cases guided its changes. It ran at its own doses, on flat faces, and is fitted to no case, but wasn't built blind to any. Growth counted, self-limited or not, at any temperature that the paper tried, unless one foreign solid stayed favoured. The figures are rev-vdW-DF2's. Its new cases are too few for a pass. Of 6 processes that grew the metal, it grew it in 3, but all of those are just old cases with one more dose. In 6 that grew an oxide or a nitride, it grew no metal, but nothing else either. For 7 precursors, its temperatures of decomposition were a mean 219 K from the published ones (42% of the absolute temperature; +162 K with its sign), or 120 K (23%; +40 K) if their carbon can become graphite, against 85 K for guessing their median. Many of the published ones are only upper bounds, and one is disputed. On the old cases, which are no test of the changes, it grew the metal in 19 of the 24 that did (RPBE in 4, and rev-vdW-DF2 in 2 if every adsorbate crowds every other), and wrongly in 3 of the 11 that didn't. It was off by 78 K (16%; +58 K) in 18 lowest reported temperatures of growth, against 47 K for guessing, and by 267 K (50%; +255 K) in 8 of decomposition, or 126 K (24%; +37 K) with graphite, against 86 K. Temperatures outside 50 to 650 °C count as those ends, and without graphite 9 of the 15 precursors didn't decompose below 650 °C. Most of the processes that grew the metal burn the ligands of Ru, Rh or Ir, and none confirms the model's growth from a chloride, or of a silicide or an aluminide.", "The model also missed our pass mark on published processes for Co, Cu, Ni, Pt, W and four nitrides, with no silicide or aluminide among them. They were listed beforehand, but the model was then changed after runs on closely related cycles, and a few weren't calculated. In rev-vdW-DF2 it grew the metal in 13 of 15 that did (7 if every adsorbate crowds every other, and 4 in RPBE), though two of those were only a Cu precursor's own decomposition. The count stayed at 13 until more of nitrogen's steps were added, which made it 14, but that came after these results had been seen, so the gain is no test. It grew the metal in just 2 of 12 more that had been set aside as poorer tests. It grew a conducting nitride in 2 of 10 that did, and only from 450 °C. Of 28 that gave an oxide, another nitride or nothing, it wrongly grew the conductor in 11 (4 with that crowding), and nothing in 14. With O₂ or O₃ as the only co-reactant, all 12 processes of Co, Cu, Ni and W really gave oxides, but it gave the metal in 7. It was off by a mean 122 K (23% of the absolute temperature; +89 K with its sign) in 11 lowest reported temperatures of growth, most of all on the nitrides, against 79 K for guessing their median. In 11 temperatures of decomposition, many only bounds and none on Cu or Ni, it was off by 264 K (51%; +264 K), or 135 K (26%; +84 K) with graphite, against 66 K. Those figures count as 650 °C the 2 that didn't grow below that, and the 7 that didn't decompose (1 with graphite).", "Against the tabulated enthalpies of 26 whole reactions of 12 precursors (halides, carbonyls and RuO₄), for each molecule of precursor, the mean absolute error was 1.57 eV (47% of the mean size) in rev-vdW-DF2, 1.59 (47%) in r²SCAN+rVV10, 1.94 (57%) in optB88-vdW and 1.76 (52%) in RPBE. Every one was too far uphill in every method, so the methods' spread doesn't show this error. VASP repeated three of them in all but RPBE, and was a further 0.05 to 0.36 eV uphill (2% to 13% of the error). In rev-vdW-DF2, 93 differences between them of over 0.3 eV (5.1 on average) were 15% off, and 95% had the right sign. So rev-vdW-DF2 missed our pass mark (0.5 eV and 15%). For 3 that burn two precursors' ligands, the mean absolute error was 5.53 eV (8.9% of the mean size) in rev-vdW-DF2, 4.46 (7.1%) in r²SCAN+rVV10, 5.67 (9.1%) in optB88-vdW and 4.88 (7.8%) in RPBE. So rev-vdW-DF2 missed our pass mark (the same).", "Against 15 barriers of small molecules on Ru, Rh, Ir and NiAl, derived from measurements (three are those of functionals that match molecular beams, one of them RPBE), the mean absolute error was 0.41 eV (46% of the mean size) in rev-vdW-DF2, 0.50 (55%) in r²SCAN+rVV10, 0.35 (39%) in optB88-vdW and 0.16 (18%) in RPBE. On average rev-vdW-DF2 put the 7 from the gas 0.56 eV (77%) too low, the 5 splittings on the surface 0.29 eV (31%) too low and the 3 recombinations 0.28 eV (22%) too high. In rev-vdW-DF2, 29 differences between them of over 0.2 eV (0.87 on average) were 58% off, and 86% had the right sign. So rev-vdW-DF2 missed our pass mark (0.2 eV and 25%, with differences under 50% off and 85% right in sign). RPBE met it. Trends between faces are barely tested. No measured case had a halogen, a precursor or a large ligand, or was on Mo or a silicide.", "Against 9 binding energies of H, O and small molecules on Ru, Rh and Ir, derived from measurements, the mean absolute error was 0.33 eV (29% of the mean size) in rev-vdW-DF2, 0.49 (43%) in r²SCAN+rVV10, 0.33 (29%) in optB88-vdW and 0.29 (25%) in RPBE. In rev-vdW-DF2, all of them were too strong. RPBE's error is mostly that of NH₃ and two alkanes, which it binds too weakly or not at all. In rev-vdW-DF2, 7 differences between them of over 0.2 eV (0.61 on average) were 25% off, and 100% had the right sign. So rev-vdW-DF2 missed our pass mark (0.2 eV and 25%, with differences under 50% off and 85% right in sign). Trends between faces are barely tested. No measured case had a halogen, a precursor or a large ligand, or was on Mo or a compound."], "this_network": {"fragments": 70, "steps": {"with a saddle": 83, "with no saddle on their lowest proposed path": 1, "with an estimated top": 3}, "layers": 11}, "how_steps_are_given": "Each functional's list is the reaction energy and the barrier (electronic, in eV), and log10 of the rate constant per second at 200, 300 and 400 °C. All are for the bare face, and count from reactants that lie apart, so crowding changes them. A rate is the constant times each reactant's coverage, and a landing's is for one site at its dose's pressure. The bonds and the prefactor are rev-vdW-DF2's, and the prefactor goes with the electronic barrier at 300 °C. The lists of fastest steps rank only scissions, chosen transfers and desorption, and not additions or most other reverse steps, which may be faster.", "cycle": {"simulation": "rev-vdW-DF2's at 400 °C", "outcome": "no growth of RuAl, with solid C favoured", "route": "A closed route for one unit of film, which doesn't run at any useful rate. It's pieced together from the commonest steps in any of that simulation's cycles, with a preference for taking up a co-reactant and for ordinary by-products.", "net": {"reaction": "Al(CH3CH(CH2)CH3)3(g) + Ru(C6H6)(chd)(g) → RuAl(s) + 2 C6H6(g) + 3 CH3C(CH2)CH3(g) + 5/2 H2(g)", "electronic energy, and free energy at 200, 300 and 400 °C with each gas at 1 bar, in eV": {"rev-vdW-DF2": [-0.22, -4.61, -5.39, -6.17], "r²SCAN+rVV10": [0.05, -4.34, -5.11, -5.89], "optB88-vdW": [-0.25, -4.64, -5.41, -6.19], "RPBE": [-1.22, -5.61, -6.39, -7.17]}, "agreement": "The functionals agree on the sign at 300 °C, where they differ by up to 1.28 eV, or 23% of its mean size.", "by_other_methods": {"about": "Enthalpy at 298 K, partly from measurement. The gases and the solid's free atoms are in each method, in Gaussians, with rev-vdW-DF2's vibrations. The atoms condense by their elements' measured enthalpies of sublimation (CRC Handbook, 2000), and a compound forms from its elements in rev-vdW-DF2. It has no spin–orbit coupling, whose lowering of a heavy atom would put deposition further downhill. No rate or simulation uses it. Against the tabulated enthalpies of 12 reductions of gaseous halides and oxides by H₂, the mean absolute error was 0.46 eV (20% of the mean size) in ωB97M-V, 0.55 (23%) in ωB97M(2) and 0.35 (15%) in CCSD(T). So ωB97M-V missed our pass mark (0.5 eV and 15%). On the 26 reactions by which the slabs' methods were checked, the mean absolute error was 0.72 eV (21% of the mean size) in ωB97M-V, 0.85 (25%) in ωB97M(2) and 0.32 (9.4%) in CCSD(T). On the 3 that burn ligands, the mean absolute error was 1.68 eV (2.7% of the mean size) in ωB97M-V, 1.68 (2.7%) in ωB97M(2) and 0.32 (2.1%) in CCSD(T) (on the 1 that gave a value). No scored case had Rh or Ir.", "enthalpy_at_25_°C_eV": {"CCSD(T)": -0.19, "ωB97M-V": -0.6, "ωB97M(2)": 0.33}}}, "doses": [{"dose": "Ru(C6H6)(chd)", "sum": "Ru(C6H6)(chd)(g) + Al* → RuAl(s) + 2 C6H6(g) + H2(g)", "steps": [{"step": "Ru(C6H6)(chd)(g) → Ru(C6H6)(chd)*", "rev-vdW-DF2": [-1.12, 0.0, 3.7, 3.7, 3.6], "r²SCAN+rVV10": [-1.27, 0.0, 3.7, 3.7, 3.6], "optB88-vdW": [-1.08, 0.0, 3.7, 3.7, 3.6], "RPBE": [0.39, 0.39, -5.3, -4.4, -3.7]}, {"step": "Ru(C6H6)(chd)* → Ru(cyclo[CCHCHCHCHCH])(chd)* + H*", "rev-vdW-DF2": [-2.45, 0.26, 11.3, 11.4, 11.6], "r²SCAN+rVV10": [-2.77, 0.2, 12.0, 12.0, 12.1], "optB88-vdW": [-2.34, 0.26, 11.3, 11.5, 11.6], "RPBE": [-1.54, 0.43, 9.5, 10.0, 10.3], "bonds_at_the_saddle": "C–H 1.53 Å", "log10_prefactor": 13.8}, {"step": "Ru(cyclo[CCHCHCHCHCH])(chd)* → Ru(chd)* + cyclo[CCHCHCHCHCH]*", "rev-vdW-DF2": [0.4, -0.8, 1.6, 3.3], "r²SCAN+rVV10": [0.39, 1.37, -1.5, 1.0, 2.8], "optB88-vdW": [0.45, 1.29, -0.7, 1.7, 3.4], "RPBE": [0.32, 1.21, 0.2, 2.4, 4.0], "bonds_at_the_saddle": "Ru–C 3.21 Å", "log10_prefactor": 13.1}, {"step": "Ru(chd)* → Ru(cyclo[CH2CHCHCHCHCH])* + H*", "rev-vdW-DF2": [-0.61, 9.7, 10.3, 10.7], "r²SCAN+rVV10": [-0.76, 0.4, 9.8, 10.4, 10.7], "optB88-vdW": [-0.44, 0.5, 8.8, 9.5, 10.1], "RPBE": [-0.02, 0.42, 9.6, 10.2, 10.6], "bonds_at_the_saddle": "C–H 1.48 Å", "log10_prefactor": 13.9}, {"step": "Ru(cyclo[CH2CHCHCHCHCH])* → Ru* + cyclo[CH2CHCHCHCHCH]*", "note": "Its top is the highest of several saddles. In DFT further bonds parted beyond its top.", "rev-vdW-DF2": [0.38, 1.27, 0.8, 3.0, 4.5], "r²SCAN+rVV10": [0.4, 2.7, 4.3], "optB88-vdW": [0.38, 0.5, 2.7, 4.3], "RPBE": [0.34, 1.34, 0.0, 2.3, 4.0], "bonds_at_the_saddle": "Ru–C 2.59 Å", "log10_prefactor": 14.1}, {"step": "cyclo[CH2CHCHCHCHCH]* → C6H6* + H*", "rev-vdW-DF2": [-0.47, 0.63, 8.2, 9.1, 9.8], "r²SCAN+rVV10": [-0.67, 0.65, 8.0, 8.9, 9.6], "optB88-vdW": [-0.39, 0.67, 7.7, 8.7, 9.4], "RPBE": [-0.36, 0.72, 7.2, 8.3, 9.1], "bonds_at_the_saddle": "C–H 1.56 Å", "log10_prefactor": 14.6}, {"step": "cyclo[CCHCHCHCHCH]* + H* → C6H6*", "rev-vdW-DF2": [-0.11, 0.54, 7.5, 8.5, 9.2], "r²SCAN+rVV10": [-0.06, 0.65, 6.4, 7.6, 8.4], "optB88-vdW": [-0.19, 0.55, 7.4, 8.5, 9.2], "RPBE": [-0.29, 0.56, 7.3, 8.4, 9.1], "bonds_at_the_saddle": "C–H 1.68 Å", "log10_prefactor": 13.3}, {"step": "C6H6* → C6H6(g)", "times": "2", "rev-vdW-DF2": [1.59, 1.59, 0.5, 3.4, 5.4], "r²SCAN+rVV10": [1.92, 1.92, -3.0, 0.5, 3.0], "optB88-vdW": [1.35, 1.35, 3.1, 5.5, 7.2], "RPBE": [0.09, 0.09, 13.0, 13.1, 13.1], "log10_prefactor": 17.4}, {"step": "2 H* → H2*", "rev-vdW-DF2": [0.52, 0.54, 7.8, 8.9, 9.7], "r²SCAN+rVV10": [0.66, 0.67, 6.3, 7.7, 8.7], "optB88-vdW": [0.5, 0.53, 8.0, 9.1, 9.9], "RPBE": [0.49, 0.51, 8.1, 9.2, 10.0], "bonds_at_the_saddle": "H–H 1.18 Å", "log10_prefactor": 13.7}, {"step": "H2* → H2(g)", "rev-vdW-DF2": [0.78, 0.78, 6.4, 7.8, 8.7], "r²SCAN+rVV10": [0.94, 0.94, 4.7, 6.4, 7.5], "optB88-vdW": [0.69, 0.69, 7.4, 8.6, 9.4], "RPBE": [0.56, 0.56, 8.7, 9.7, 10.4], "log10_prefactor": 14.7}, {"step": "Ru* → Ru(s)", "reaction_energy_eV": {"rev-vdW-DF2": -1.53, "r²SCAN+rVV10": -1.58, "optB88-vdW": -1.46, "RPBE": -1.42}}, {"step": "Ru(s) + Al* → RuAl(s)", "reaction_energy_eV": {"rev-vdW-DF2": -0.38, "r²SCAN+rVV10": -0.54, "optB88-vdW": -0.37, "RPBE": -0.63}}]}, {"dose": "Al(CH3CH(CH2)CH3)3", "sum": "Al(CH3CH(CH2)CH3)3(g) → Al* + 3 CH3C(CH2)CH3(g) + 3/2 H2(g)", "steps": [{"step": "Al(CH3CH(CH2)CH3)3(g) → Al(CH3CH(CH2)CH3)3*", "rev-vdW-DF2": [-2.67, 0.0, 4.8, 4.7, 4.7], "r²SCAN+rVV10": [-3.06, 0.0, 4.8, 4.7, 4.7], "optB88-vdW": [-2.66, 0.0, 4.8, 4.7, 4.7], "RPBE": [-0.14, 0.0, -0.3, -0.6, -0.8]}, {"step": "Al(CH3CH(CH2)CH3)3* → Al(CH3CH(CH2)CH3)2* + CH3CH(CH2)CH3*", "rev-vdW-DF2": [-0.38, 0.17, 12.3, 12.6, 12.8], "r²SCAN+rVV10": [-0.48, 0.23, 11.7, 12.1, 12.3], "optB88-vdW": [-0.22, 0.18, 12.2, 12.5, 12.7], "RPBE": [-0.51, 0.1, 13.0, 13.1, 13.1], "bonds_at_the_saddle": "Al–C 3.21 Å", "log10_prefactor": 14.0}, {"step": "Al(CH3CH(CH2)CH3)2* → Al(CH3CH(CH2)CH3)* + CH3CH(CH2)CH3*", "rev-vdW-DF2": [-0.33, 0.16, 10.6, 10.9, 11.1], "r²SCAN+rVV10": [-0.42, 0.17, 10.4, 10.7, 11.0], "optB88-vdW": [-0.2, 0.14, 10.7, 11.0, 11.2], "RPBE": [-0.42, 0.14, 10.7, 11.0, 11.2], "bonds_at_the_saddle": "Al–C 2.50 Å", "log10_prefactor": 12.3}, {"step": "Al(CH3CH(CH2)CH3)* → Al* + CH3CH(CH2)CH3*", "rev-vdW-DF2": [0.07, 0.85, 3.9, 5.4, 6.4], "r²SCAN+rVV10": [0.02, 0.93, 3.0, 4.6, 5.8], "optB88-vdW": [0.25, 0.93, 3.0, 4.6, 5.8], "RPBE": [0.7, 1.26, -0.5, 1.7, 3.3], "bonds_at_the_saddle": "Al–C 2.51 Å", "log10_prefactor": 12.8}, {"step": "CH3CH(CH2)CH3* → CH3C(CH2)CH3* + H*", "times": "3", "rev-vdW-DF2": [-0.44, 0.09, 13.0, 13.0, 13.1], "r²SCAN+rVV10": [-0.46, 0.09, 12.9, 13.0, 13.0], "optB88-vdW": [-0.42, 0.11, 12.7, 12.8, 12.9], "RPBE": [-0.34, 0.13, 12.5, 12.6, 12.7], "bonds_at_the_saddle": "C–H 1.53 Å", "log10_prefactor": 13.8}, {"step": "CH3C(CH2)CH3* → CH3C(CH2)CH3(g)", "times": "3", "rev-vdW-DF2": [1.28, 1.28, 4.2, 6.5, 8.1], "r²SCAN+rVV10": [1.46, 1.46, 2.3, 4.9, 6.8], "optB88-vdW": [1.2, 1.2, 5.0, 7.2, 8.7], "RPBE": [0.19, 0.19, 13.0, 13.1, 13.1], "log10_prefactor": 17.8}, {"step": "2 H* → H2*", "times": "3/2", "values": "as above"}, {"step": "H2* → H2(g)", "times": "3/2", "values": "as above"}]}]}, "competing_reactions": {"fastest_steps_of_each_reactant_and_ligand": {"Ru(C6H6)(chd)*": [{"step": "Ru(C6H6)(chd)* → Ru(cyclo[CCHCHCHCHCH])(chd)* + H*", "values": "as above"}, {"step": "Ru(C6H6)(chd)* → Ru(cyclo[CH2CHCHCHCHCH])(C6H6)* + H*", "rev-vdW-DF2": [-1.98, 0.62, 7.5, 8.4, 9.0], "r²SCAN+rVV10": [-2.37, 0.54, 8.3, 9.0, 9.6], "optB88-vdW": [-1.71, 0.59, 7.8, 8.6, 9.2], "RPBE": [-0.72, 0.54, 8.3, 9.0, 9.6], "bonds_at_the_saddle": "C–H 1.65 Å", "log10_prefactor": 13.8}, {"step": "Ru(C6H6)(chd)* → Ru(C6H6)(chd)(g)", "rev-vdW-DF2": [1.12, 1.12, 5.9, 7.9, 9.2], "r²SCAN+rVV10": [1.27, 1.27, 4.3, 6.5, 8.1], "optB88-vdW": [1.08, 1.08, 6.3, 8.1, 9.5], "RPBE": [-0.39, 0.0, 13.0, 13.1, 13.1], "log10_prefactor": 17.7}], "Al(CH3CH(CH2)CH3)3*": [{"step": "Al(CH3CH(CH2)CH3)3* → Al(CH3CH(CH2)CH3)2* + CH3CH(CH2)CH3*", "values": "as above"}, {"step": "Al(CH3CH(CH2)CH3)3* → Al(CH3CH(CH2)CH3)3(g)", "rev-vdW-DF2": [2.67, 2.67, -8.9, -3.8, -0.3], "r²SCAN+rVV10": [3.06, 3.06, -13.0, -7.2, -3.2], "optB88-vdW": [2.66, 2.66, -8.8, -3.8, -0.3], "RPBE": [0.14, 0.14, 13.0, 13.1, 13.1], "log10_prefactor": 19.6}], "chd*": [{"step": "chd* → cyclo[CH2CHCHCHCHCH]* + H*", "rev-vdW-DF2": [-0.49, 0.17, 11.7, 11.9, 12.0], "r²SCAN+rVV10": [-0.67, 0.0, 13.0, 13.1, 13.1], "optB88-vdW": [-0.38, 0.29, 10.4, 10.8, 11.0], "RPBE": [-0.34, 0.29, 10.4, 10.7, 11.0], "bonds_at_the_saddle": "C–H 1.46 Å", "log10_prefactor": 13.3}, {"step": "chd* → chd(g)", "rev-vdW-DF2": [2.12, 2.12, -4.4, -0.5, 2.1], "r²SCAN+rVV10": [2.31, 2.31, -6.4, -2.2, 0.7], "optB88-vdW": [2.0, 2.0, -3.1, 0.5, 3.0], "RPBE": [0.72, 0.72, 10.6, 11.8, 12.7], "log10_prefactor": 18.1}], "C6H6*": [{"step": "C6H6* → cyclo[CCHCHCHCHCH]* + H*", "rev-vdW-DF2": [0.11, 0.65, 8.1, 9.0, 9.6], "r²SCAN+rVV10": [0.06, 0.71, 7.5, 8.5, 9.2], "optB88-vdW": [0.19, 0.74, 7.2, 8.2, 9.0], "RPBE": [0.29, 0.85, 5.9, 7.2, 8.1], "bonds_at_the_saddle": "C–H 1.68 Å", "log10_prefactor": 14.7}, {"step": "C6H6* → C6H6(g)", "values": "as above"}], "CH3CH(CH2)CH3*": [{"step": "CH3CH(CH2)CH3* → CH3C(CH2)CH3* + H*", "values": "as above"}]}, "the_precursor_alone": {"about": "One dose and purge of the precursor on the clean face at 400 °C, in rev-vdW-DF2's simulation.", "gases_given_off_less_taken_up_per_nm2": {"H2(g)": 8.2, "Ru(C6H6)(chd)(g)": -2.6, "C6H6(g)": 2.2}, "left_on_each_nm2": {"CCHCHCC*": 3.5, "C*": 0.52, "Al*": 0.15}, "one_of_its_routes": "Ru(C6H6)(chd)(g) → Ru(s) + C6H6(g) + 6/5 CCHCHCC* + 14/5 H2(g)", "steps": [{"step": "Ru(C6H6)(chd)(g) → Ru(C6H6)(chd)*", "values": "as above"}, {"step": "Ru(C6H6)(chd)* → Ru(cyclo[CCHCHCHCHCH])(chd)* + H*", "values": "as above"}, {"step": "Ru(cyclo[CCHCHCHCHCH])(chd)* → Ru(chd)* + cyclo[CCHCHCHCHCH]*", "values": "as above"}, {"step": "Ru(chd)* → Ru(cyclo[CH2CHCHCHCHCH])* + H*", "values": "as above"}, {"step": "Ru(cyclo[CH2CHCHCHCHCH])* → Ru* + cyclo[CH2CHCHCHCHCH]*", "values": "as above"}, {"step": "cyclo[CH2CHCHCHCHCH]* → C6H6* + H*", "values": "as above"}, {"step": "C6H6* → C6H6(g)", "values": "as above"}, {"step": "cyclo[CCHCHCHCHCH]* → CHCHCHCHCHC*", "rev-vdW-DF2": [-0.06, 0.58, 7.5, 8.5, 9.2], "r²SCAN+rVV10": [-0.21, 0.48, 8.6, 9.4, 10.0], "optB88-vdW": [-0.02, 0.6, 7.2, 8.3, 9.0], "RPBE": [-0.17, 0.57, 7.6, 8.6, 9.3], "bonds_at_the_saddle": "C–C 2.13 Å", "log10_prefactor": 13.6}, {"step": "CHCHCHCHCHC* → CCHCHCHCHC* + H*", "rev-vdW-DF2": [-0.31, 0.43, 10.3, 10.9, 11.3], "r²SCAN+rVV10": [-0.45, 0.38, 10.9, 11.4, 11.8], "optB88-vdW": [-0.24, 0.51, 9.5, 10.3, 10.8], "RPBE": [-0.28, 0.45, 10.1, 10.7, 11.2], "bonds_at_the_saddle": "C–H 1.46 Å", "log10_prefactor": 14.7}, {"step": "CCHCHCHCHC* → CCHCHCCHC* + H*", "rev-vdW-DF2": [0.08, 0.74, 6.7, 7.9, 8.7], "r²SCAN+rVV10": [0.05, 0.84, 5.6, 7.0, 7.9], "optB88-vdW": [0.08, 0.69, 7.2, 8.3, 9.1], "RPBE": [0.22, 0.84, 5.6, 7.0, 7.9], "bonds_at_the_saddle": "C–H 1.59 Å", "log10_prefactor": 14.4}, {"step": "CCHCHCCHC* → CCHCHC* + CHC*", "rev-vdW-DF2": [-0.06, 1.15, 1.8, 3.9, 5.4], "r²SCAN+rVV10": [-0.1, 1.24, 0.9, 3.1, 4.7], "optB88-vdW": [-0.1, 1.12, 2.2, 4.2, 5.6], "RPBE": [-0.12, 1.07, 2.7, 4.6, 5.9], "bonds_at_the_saddle": "C–C 1.95 Å", "log10_prefactor": 14.0}, {"step": "CHC* → C2* + H*", "times": "3/5", "rev-vdW-DF2": [0.3, 1.2, 2.0, 4.0, 5.5], "r²SCAN+rVV10": [0.21, 1.2, 2.0, 4.0, 5.5], "optB88-vdW": [0.31, 1.24, 1.6, 3.7, 5.2], "RPBE": [0.38, 1.21, 2.0, 4.0, 5.5], "bonds_at_the_saddle": "C–H 1.50 Å", "log10_prefactor": 14.6}, {"step": "2 CHC* → CCHCHC*", "times": "1/5", "rev-vdW-DF2": [-0.33, 0.8, 4.9, 6.4, 7.4], "r²SCAN+rVV10": [-0.19, 0.92, 3.7, 5.3, 6.5], "optB88-vdW": [-0.37, 0.85, 4.4, 6.0, 7.1], "RPBE": [-0.55, 0.66, 6.4, 7.6, 8.4], "bonds_at_the_saddle": "C–C 2.16 Å", "log10_prefactor": 13.4}, {"step": "C2* → 2 C*", "times": "3/5", "rev-vdW-DF2": [-0.73, 1.11, 1.5, 3.5, 4.9], "r²SCAN+rVV10": [-0.88, 1.13, 3.4, 4.8], "optB88-vdW": [-0.63, 1.2, 0.5, 2.7, 4.2], "RPBE": [-0.8, 1.32, -0.7, 1.7, 3.4], "bonds_at_the_saddle": "C–C 1.94 Å", "log10_prefactor": 13.3}, {"step": "CCHCHC* + C* → CCHCHCC*", "times": "6/5", "rev-vdW-DF2": [0.14, 1.36, -2.0, 0.5, 2.3], "r²SCAN+rVV10": [0.25, 1.35, -1.9, 0.6, 2.4], "optB88-vdW": [0.09, 1.4, -2.5, 0.1, 2.0], "RPBE": [0.17, 1.45, -3.0, -0.3, 1.6], "bonds_at_the_saddle": "C–C 2.06 Å", "log10_prefactor": 12.5}, {"step": "2 H* → H2*, with no saddle by assumption", "times": "14/5", "note": "Many starts of H2* fell apart as they relaxed on the learned potential PET-MAD, so the simulation lets it split and rejoin with no saddle, beside any path that has one. DFT didn't test that.", "reaction_energy_eV": {"rev-vdW-DF2": 0.52, "r²SCAN+rVV10": 0.66, "optB88-vdW": 0.5, "RPBE": 0.49}}, {"step": "H2* → H2(g)", "times": "14/5", "values": "as above"}, {"step": "Ru* → Ru(s)", "values": "as above"}]}, "by_thermodynamics": {"about": "Each reactant's most favourable overall reaction by itself or with the film, whatever its rate, among the calculated solids and this network's gases, by rev-vdW-DF2's free energy at 300 °C.", "Ru(C6H6)(chd)": {"reaction": "Ru(C6H6)(chd)(g) → Ru(s) + 17/2 C(s) + 7/2 CH4(g)", "electronic energy, and free energy at 200, 300 and 400 °C with each gas at 1 bar, in eV": {"rev-vdW-DF2": [-5.39, -7.0, -7.3, -7.58], "r²SCAN+rVV10": [-5.57, -7.17, -7.47, -7.75], "optB88-vdW": [-5.54, -7.15, -7.45, -7.73], "RPBE": [-4.44, -6.05, -6.35, -6.63]}, "agreement": "The functionals agree on the sign at 300 °C, where they differ by up to 1.12 eV, or 16% of its mean size."}, "Al(CH3CH(CH2)CH3)3": {"reaction": "2 RuAl(s) + Al(CH3CH(CH2)CH3)3(g) → Ru2Al3(s) + 21/4 C(s) + 27/4 CH4(g)", "electronic energy, and free energy at 200, 300 and 400 °C with each gas at 1 bar, in eV": {"rev-vdW-DF2": [-3.47, -7.3, -8.0, -8.69], "r²SCAN+rVV10": [-3.66, -7.48, -8.19, -8.87], "optB88-vdW": [-3.37, -7.19, -7.9, -8.58], "RPBE": [-3.77, -7.59, -8.3, -8.98]}, "agreement": "The functionals agree on the sign at 300 °C, where they differ by up to 0.40 eV, or 5% of its mean size."}}, "decomposition_in_the_gas": {"method": "Single points in Gaussian bases in our DFT code, on PBE0-D3(BJ) structures, for the single steps that a search with the learned potential OrbMol-v2 found likeliest. Saddles have transition-state theory's rates, and bonds that break without one a ceiling, from rejoining at every collision. The rates are for 10 Pa of the vapour in 100 Pa of N2, and are forward ones alone, so less is lost where the products rejoin. Surfaces, chains and routes of several steps aren't counted, and can be far faster. Against 5 measured rates of silanes' and aluminium alkyls' eliminations at high pressure, the rates were off by a mean factor of 18.1 in ωB97M-V, 19.8 in PBE0-D3(BJ) and 86.0 in r²SCAN-D4. As free-energy barriers, in ωB97M-V, 8 differences between them of over 0.2 eV (0.68 on average) were 29% off, and 100% had the right sign. So ωB97M-V missed our pass mark (tenfold, with differences under 50% off and 85% right in sign). No transition metal's rate was checked, nor the slowing at low pressure. These rates aren't in the simulation.", "Ru(C6H6)(chd)": {"fastest_at_400_°C": "Ru(C6H6)(chd) → Ru(chd) + C6H6", "doubts": ["A cyclic diene can pass its hydrogens to the metal and on to another ligand, or lose them as H2, in several steps, which the total lacks.", "Some of these results are doubtful; see the notes after them."], "log10 of a ceiling on the calculated channels' forward rate per second at 200, 300 and 400 °C": {"ωB97M-V": [-14.0, -8.3, -4.3], "PBE0-D3(BJ)": [-14.0, -8.3, -4.3], "r²SCAN-D4": [-15.0, -9.1, -5.0], "ωB97M(2)": [-20.2, -13.4, -8.6], "CCSD(T)": [-17.6, -11.3, -6.8]}, "notes_on_the_results": {"doubts": ["ωB97M-V's energy of Ru(C6H6)(chd) → Ru(chd) + C6H6 is 33 kJ/mol below CCSD(T)'s 338 (both electronic), so the main value is unsure.", "The energy of Ru(C6H6)(chd) → Ru(chd) + C6H6 by ωB97M(2) lies 47 kJ/mol outside the other functionals' 305 to 314 (all electronic). Either side may be wrong."]}}, "Al(CH3CH(CH2)CH3)3": {"fastest_at_400_°C": "Al(CH3CH(CH2)CH3)3 → AlH(CH3CH(CH2)CH3)2 + CH3C(CH2)CH3", "doubts": ["Some of these results are doubtful; see the notes after them."], "log10 of the calculated channels' forward rate per second at 200, 300 and 400 °C": {"ωB97M-V": [1.4, 3.6, 5.1], "PBE0-D3(BJ)": [2.2, 4.3, 5.7], "r²SCAN-D4": [3.6, 5.4, 6.4], "ωB97M(2)": [1.1, 3.3, 4.9], "CCSD(T)": [1.1, 3.3, 4.9]}, "notes_on_the_results": {"doubts": ["This molecule is one of the check's. At 140 °C and high pressure, ωB97M-V's rate for single molecules is 280 times too fast."]}}}}, "simulated_growth": {"about": "Simulated every 25 °C. Growth is the metal's atoms a nm² in the last cycle, and counts from 0.15. It's unlimited, as in chemical vapour deposition, if it's over 30 or if a dose of the precursor by itself still deposits over a quarter as much after 200 to 1,900 s of it, on the shared steps, which lack any traps or routes that this cycle's add. That deposit may then still be changing, by tenfold or more. What one reactant deposits otherwise is named at about that share, and etching is a net loss of the metal. Such rates assume an endless supply of gas. Self-limited growth needn't be saturated, since the cycle may clear the residues that stop a reactant by itself. A window is where growth is self-limited, the metal's share of the deposit is within 9 at.% of the film's, the precursor doesn't go on depositing with its residues, and no foreign solid is named. One is named only if it's favoured at the end of every dose (in unlimited growth, of the precursor's), among the elements and the incomplete set of compounds, nearly all binary, that were calculated. The face also has to hold over one atom a nm² of each of its foreign elements, even if only in whole ligands, so a solid may be favoured within a window too. Of several, the one that gains most for each of its atoms is named, though another may be more stable. Where the cycles swing, and no solid passes that test in all of them, one that passes it in over half of them is named. All four functionals put every checked deposition from a halide, a carbonyl or RuO4 too far uphill, by about half of its enthalpy's mean size, so a lack of growth, or etching, may be false even where they agree.", "doubt": "The precursor's carbon has no sink in the model's main runs, so any that stays shuts the face, and limits the growth by assumption. A lack of deposition by the precursor alone, or a window's upper end, is therefore no sign that it's stable. In the other limit, if its carbon can also become graphite with no barrier, which may be too easy, the precursor alone first goes on depositing at 250 °C in rev-vdW-DF2. Only bare C atoms and chains become graphite, so any other fragments can jam the face, and delay that by over 100 K.", "rev-vdW-DF2": {"outcomes": {"50 °C": "no growth of RuAl, with solid C favoured", "75 to 125 °C": "the cycles deposit an excess of the co-reactant's metal, with solid C favoured", "150 to 650 °C": "no growth of RuAl, with solid C favoured"}, "°C": [100, 150, 200, 250, 300, 350, 400], "Ru in a cycle": [0, 0, 0, 0, 0, 0, 0], "Al in a cycle": [6.6, 0.19, 0, 0, 0, 0, 0], "Ru from the precursor alone, with no sink for its carbon": [0, 0.02, 0, 0, 0, 0, 0], "Ru from the precursor alone, if its residues can form solids, and its carbon graphite, with no barrier": [0, 0.02, 0, 3.4, 20, 670, 4600], "still_changing_in_the_last_cycle": "75 to 175, 250 and 325 °C", "C left in broken ligands by its first dose": [9.6, 9.6, 15, 20, 20, 20, 18], "at_400_°C_where_the_cycles_give_no_growth": {"left_on_each_nm2": {"Al*": 12, "CCC*": 3.9, "Al(CH3CH(CH2)CH3)*": 3.1, "CCHCHCC*": 0.9}}}, "r²SCAN+rVV10": {"outcomes": {"50 to 125 °C": "the cycles deposit an excess of the co-reactant's metal, with solid C favoured", "150 to 650 °C": "no growth of RuAl, with solid C favoured"}, "°C": [100, 150, 200, 250, 300, 350, 400], "Ru in a cycle": [0, 0, 0, 0, 0, 0, 0], "Al in a cycle": [91, 0.79, 0, 0, 0, 0, 0], "Ru from the precursor alone, with no sink for its carbon": [0, 0.0062, 0.015, 0, 0, 0, 0], "Ru from the precursor alone, if its residues can form solids, and its carbon graphite, with no barrier": [0, 0.0062, 0.3, 2.5, 4.2, 220, 1700], "still_changing_in_the_last_cycle": "150 to 200 °C", "where_the_layer_swings_from_cycle_to_cycle_so_that_the_last_ones'_mean_is_given": "125 °C", "C left in broken ligands by its first dose": [9.6, 9.6, 11, 18, 20, 20, 20], "at_400_°C_where_the_cycles_give_no_growth": {"left_on_each_nm2": {"Al*": 13, "Al(CH3CH(CH2)CH3)*": 3.1, "CCHCHCHC*": 2.9, "CCHCHCC*": 1.1}}}, "optB88-vdW": {"outcomes": {"50 to 75 °C": "no growth of RuAl, with solid C favoured", "100 to 150 °C": "the cycles deposit an excess of the co-reactant's metal, with solid C favoured", "175 to 250 °C": "no growth of RuAl, with solid C favoured", "275 °C": "no growth of RuAl, with solid Al4C3 favoured", "300 to 650 °C": "no growth of RuAl, with solid C favoured"}, "°C": [100, 150, 200, 250, 300, 350, 400], "Ru in a cycle": [0, 0, 0, 0, 0, 0, 0], "Al in a cycle": [1.7, 1.8, 0, 0.28, 0, 0, 0], "Ru from the precursor alone, with no sink for its carbon": [0, 0.02, 0, 0, 0, 0, 0], "Ru from the precursor alone, if its residues can form solids, and its carbon graphite, with no barrier": [0, 0.02, 0, 0, 4.4, 140, 2000], "still_changing_in_the_last_cycle": "100, 150 to 175 and 250 °C", "C left in broken ligands by its first dose": [9.6, 9.6, 14, 20, 21, 21, 18], "at_400_°C_where_the_cycles_give_no_growth": {"left_on_each_nm2": {"Al*": 11, "Al(CH3CH(CH2)CH3)*": 3.1, "CCC*": 2.7, "CCHCHCC*": 1.4}}}, "RPBE": {"outcomes": {"50 to 125 °C": "no growth of RuAl", "150 °C": "no growth of RuAl, with solid Al4C3 favoured", "175 °C": "the cycles deposit an excess of the co-reactant's metal, with solid Al4C3 favoured", "200 to 600 °C": "no growth of RuAl, with solid C favoured", "625 to 650 °C": "no growth of RuAl, with solid C favoured; the co-reactant by itself, from the clean face, goes on depositing its own metal"}, "°C": [100, 150, 200, 250, 300, 350, 400], "Ru in a cycle": [0, 0, 0, 0, 0, 0, 0], "Al in a cycle": [0, 0.37, 0.0099, 0.0065, 0.0081, 0.01, 0.022], "Ru from the precursor alone, with no sink for its carbon": [0, 0, 0, 0, 0, 0, 0], "Ru from the precursor alone, if its residues can form solids, and its carbon graphite, with no barrier": [0, 0, 0, 0, 0, 0, 0], "still_changing_in_the_last_cycle": "125, 200 and 450 to 650 °C", "C left in broken ligands by its first dose": [0, 0, 0, 0, 0, 0, 0], "at_400_°C_where_the_cycles_give_no_growth": {"left_on_each_nm2": {"Al*": 14, "C*": 4.0}, "most_limiting_step": "The face is still slowly filling with C, of which the doses remove less than they bring."}}, "rev-vdW-DF2, if every adsorbate crowds every other": {"50 to 650 °C": "no growth of RuAl, with solid C favoured"}}, "one_simulated_cycle": {"about": "Cycle 100 of rev-vdW-DF2's simulation at 400 °C, on each nm². Only the largest amounts are given.", "doses": [{"dose": "Ru(C6H6)(chd)", "gases_given_off_less_taken_up": {}, "left_after_its_purge": {"Al*": 12, "CCC*": 3.9, "Al(CH3CH(CH2)CH3)*": 3.1, "CCHCHCC*": 0.9, "CCHCHCHC*": 0.24}, "change_in_solids": {}}, {"dose": "Al(CH3CH(CH2)CH3)3", "gases_given_off_less_taken_up": {}, "left_after_its_purge": {"Al*": 12, "CCC*": 3.9, "Al(CH3CH(CH2)CH3)*": 3.1, "CCHCHCC*": 0.9, "CCHCHCHC*": 0.24}, "change_in_solids": {}}]}, "simulated_window_up_to_400_°C": {"rev-vdW-DF2": "none", "r²SCAN+rVV10": "none", "optB88-vdW": "none", "RPBE": "none", "agreement": "No functional has one.", "rev-vdW-DF2, if every adsorbate crowds every other": "none"}}